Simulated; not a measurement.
{"formula": "Mo2SeS3", "space_group": "P3m1", "property": "point defect", "of": {"defect": "S vacancy", "site": ["S", "1b", "1/3", "2/3", 0.8773]}, "method": {"name": "DD-RSH-CAM supercell at one k-point, with the atoms held where r²SCAN+rVV10 left them after a search in PBEsol, and corrected for its size", "program": "VASP 6.6.1, with our DFT code for the band gap and the permittivities, and pydefect 0.10.1 for the correction", "known_error": "Seven anion vacancies' levels were 0.2 eV from measured ones on average."}, "notes": ["VASP then ran DD-RSH-CAM on three of the defect's structures and on the perfect cell, with the atoms held. Those are the states that were stable in r²SCAN or might become so, and the hybrid hasn't tested any other charge. The valence-band top is the perfect cell's highest level, moved by r²SCAN's step from its k-point to the true top, and the gap of 1.2 eV is DD-RSH-CAM's by our DFT code. DD-RSH-CAM's share of exact exchange falls from 100% at short range to 8% at long range, which is the inverse of the crystal's electronic permittivity, and is half way between at 0.3 Å. Where a band edge is made of d levels whose shell isn't full, DD-RSH-CAM's gap can be far too wide: by 1 to 3 eV in the monoxides from MnO to NiO (Liu et al., 2020, J. Phys.: Condens. Matter 32, 015502). In our tests it is 0.7 eV too wide in TiO₂, whose shell is empty, and in LiCoO₂, whose cobalt has no moment, it is 6.5 eV where HSE06 gives 4.2."], "caution": "Some of these results are doubtful; see the notes after them.", "structure": {"cell": {"a": 3.205, "c": 12.595}, "sites": [["Mo", "1a", 0, 0, 0], ["Mo", "1b", "1/3", "2/3", 0.4899], ["Se", "1a", 0, 0, 0.6252], ["S", "1a", 0, 0, 0.3682], ["S", "1b", "1/3", "2/3", 0.1228], ["S", "1b", "1/3", "2/3", 0.8773]], "relaxed_in": "r²SCAN+rVV10", "starting_structure": "a calculated one from the Materials Project"}, "values": {"host_band_gap_eV": 1.2, "stable_charges": [0, -1], "transition_levels": [{"charges": "0/-1", "above_valence_band_eV": 0.72, "below_conduction_band_eV": 0.48}]}, "ground_state": {"method": "r²SCAN+rVV10", "program": "our DFT code", "energy_above_hull_meV_per_atom": 7, "magnetic_order": "none"}, "notes_on_the_results": {"notes": ["Charges from +2 to −2 were calculated, in a supercell of 54 atoms whose images lie 9.6 Å apart. There, at one mean-value k-point, away from Γ, VASP relaxed eleven defect structures with PBEsol, and then, with r²SCAN+rVV10, the best at each charge that the defect held. A relaxation stops, often at its first step in the second functional, once it is predicted to gain under 4 meV more in the first or 8 meV in the second, and that gain is counted. One that runs out of steps may have up to 50 meV left. The size correction (after Kumagai and Oba) uses a static permittivity of 6.1 to 15.4 by axis. Of three sites it is on the one that is lowest at a charge of +2, by 0.24 and 0.26 eV in PBEsol. Its other charges were started only there, and on another site its levels may differ.", "As the Fermi level rises through the gap, the defect's charge goes from 0 to −1. (0/−1) lies 0.72 eV above the valence-band top and 0.48 eV below the conduction-band bottom. No positive state was found to be stable in the gap.", "Counting from the valence-band top, the study from r²SCAN+rVV10's energies, in HSE06's gap of 1.2 eV, has (0/−1) at 0.82 eV. That puts (0/−1) 0.35 eV below HSE06's conduction-band bottom.", "At a charge of 0, its 3 nearest Mo (at first 2.41 Å away) move by under 0.05 Å on average. At a charge of −1, with one unpaired electron and 85% of the atoms' spin on three Mo, its 3 nearest Mo (at first 2.41 Å away) move by under 0.05 Å on average.", "At a charge of −1, DD-RSH-CAM leaves a force of 0.7 eV/Å, net of any in the perfect cell, on an atom, so that state might gain up to some tenths of an eV by relaxing.", "The remaining notes are on the crystal's structure and ground state.", "An estimate puts this formula's other structure higher. It rests on a stored DFT result in our DFT code's r²SCAN, shifted by a fit to the scale of our DFT code's r²SCAN+rVV10. Only the shift depends on a structure that a learned potential relaxed.", "At its size, the gap in r²SCAN+rVV10 is typically 20 to 40% too narrow, by our tests, and can be under half the real one."]}, "run_times": {"this_property": ["Our DFT code, r²SCAN DFPT permittivity and Born charges with their ground state (6 atoms, 225 k-points, 225-point k-mesh for the density and further k-points of its own for the field's response): 22 s on 4 vCPUs (AMD EPYC 9R45).", "Our DFT code, RPA@r²SCAN dielectric matrix at one q-point with its ground state (6 atoms, 9 k-points, 1,006 empty bands, 150 eV screening cutoff): 18 s on 16 vCPUs (AMD EPYC).", "Our DFT code, DD-RSH-CAM single point, 2 runs (6 atoms, 225 k-points): 43 to 56 s each on 16 vCPUs (AMD EPYC).", "Our DFT code, DD-RSH-CAM's screened stand-in single point with band energies (6 atoms, 225 k-points, bands at 1 k-point): 61 s on 16 vCPUs (AMD EPYC).", "Our DFT code, r²SCAN single point, 2 runs (6 atoms): 5 s (98 k-points) and 9 s (432 k-points) on 4 vCPUs (Intel Xeon).", "Our DFT code, r²SCAN single point with band energies, 3 runs (6 atoms, 225 k-points): from 6 s (bands at 4 k-points) to 17 s (bands at 179 k-points) on 4 vCPUs, summing to 31 s.", "Our DFT code, HSE06 single point with band energies (6 atoms, 225 k-points, bands at 2 k-points): 55 s on 16 vCPUs (AMD EPYC).", "Our DFT code, HSE06 single point (6 atoms, 225 k-points): 40 s on 16 vCPUs (AMD EPYC).", "Our DFT code, r²SCAN DFPT Γ-point phonons, permittivity and Born charges with their ground state (6 atoms, 225 k-points, 225-point k-mesh for the density and further k-points of its own for the field's response): 19 s on 16 vCPUs (AMD EPYC).", "pydefect, finite-size charge corrections, 13 runs: 2 to 3 s each on 4 vCPUs (AMD EPYC), summing to 34 s.", "Its runs, timed or not, include those on the perfect crystal, and the semilocal search for the defect's structures."]}}